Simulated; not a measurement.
{"formula": "Rb5Au2Te", "space_group": "I4/mcm", "property": "electric field gradients and quadrupole couplings", "method": {"name": "r²SCAN", "program": "dft", "known_error": "These runs use's own PAW data, which differ from the ground state's."}, "notes": ["The gradients are for atoms at rest. Vzz is the tensor's principal value of largest size. A coupling is the size of eQVzz/h, for the isotope's tabulated quadrupole moment Q (Stone, IAEA, INDC(NDS)-0833, 2021). A site's number counts its element's sites in the structure's order.", "Spin–orbit coupling is left out, which can move the gradients at and beside Au and Te. In our tests it moved some heavy elements' by next to nothing, and Bi's in Bi₂Se₃ by over half."], "caution": "Some of these results are doubtful; see the notes after them.", "values": {"sites": {"Rb1": {"Vzz_1e21_V_per_m2": 1.02, "asymmetry": 0.0, "isotope": "87Rb", "quadrupole_coupling_size_MHz": 3.3, "highest_NQR_line_MHz": 1.65}, "Rb2": {"Vzz_1e21_V_per_m2": 2.36, "asymmetry": 0.49, "isotope": "87Rb", "quadrupole_coupling_size_MHz": 7.61, "highest_NQR_line_MHz": 3.96}, "Au": {"Vzz_1e21_V_per_m2": -14.5, "asymmetry": 0.55, "Vzz_axis": "at right angles to c (towards a neighbouring Au)", "isotope": "197Au", "quadrupole_coupling_size_MHz": 192, "highest_NQR_line_MHz": 101}, "Te": {"Vzz_1e21_V_per_m2": 2.8, "asymmetry": 0.0}}}, "structure": {"cell": {"a": 9.063, "c": 16.615}, "sites": [["Rb", "4c", 0, 0, 0], ["Rb", "16l", 0.1793, 0.6793, 0.141], ["Au", "8h", 0.3895, 0.8895, 0], ["Te", "4a", 0, 0, 0.25]], "relaxed_in": "r²SCAN", "starting_structure": "a guess, made by putting other elements into another crystal's structure, and relaxing or resizing it with learned potentials"}, "ground_state": {"method": "r²SCAN", "program": "dft", "energy_above_hull_meV_per_atom": 16, "magnetic_order": "none"}, "notes_on_the_results": {"notes": ["By Löwdin's projections in the DFT code, Au's d orbitals hold 9.93 electrons, and dxy + dx²−y² − (dxz + dyz)/2 − dz² is +0.02, with z along the axis of Vzz. These counts move charge from anions to cations, so they compare only between sites with like neighbours, and to about 0.03 electron. A positive imbalance makes Vzz more positive, but uneven p orbitals, which aren't counted, often outweigh it.", "The gradient at Au is less sure than the known error says. Those of linear gold(I) were 11 to 38% too small, and those of square-planar gold(III) up to 1.9 mm/s off, most of all where the measured one is near zero.", "At Rb1, Rb2 and Te, a coarser mesh of k-points may change the gradient by up to a quarter, or by 0.04 × 10²¹ V/m² where it is small."]}, "run_times": {"this_property": ["r²SCAN single point with electric field gradients (16 atoms, 288 k-points): 48 s on 4 vCPUs (Intel Xeon).", "r²SCAN single point with electric field gradients on a coarser k-mesh as a check (16 atoms, 147 k-points): 33 s on 4 vCPUs (Intel Xeon).", "r²SCAN single point (16 atoms, 147 k-points): 13 s on 16 vCPUs (Intel Xeon).", "Together these used 8.9 vCPU-minutes."]}}